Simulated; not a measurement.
{"formula": "MgV5O10", "space_group": "P1", "property": "orbital make-up of the electronic states", "method": {"name": "r²SCAN+U (U = 1 eV on V), with Löwdin's projections of the states", "program": "our DFT code", "known_error": "In our tests on eleven compounds of Cr to Ni, VASP's U, which acts on other orbitals than our DFT code's, gave the d states 1 to 9 points more of the valence edge, in one made the lowest empty state another band's, and moved the d states' centre up by up to 0.4 eV and the anion's p down by up to 0.6 in the five where those were compared, while another choice of orbitals often changes a share by 10 to 60% of itself."}, "notes": ["Our DFT code projects the states on free atoms' orbitals, made orthogonal by Löwdin's method, and our own script averages over energy, so counts and shares are approximate.", "A shell's centre is the mean energy of the middle 80% of its filled states, over all its element's atoms, and its marks are the means around their 10% and 90% points. Its count includes its share of the bonds, so a formally empty shell has one too.", "What a shell has below the lowest energy that is counted, as in the 2s bands of N, O and F, is left out, so its count can be short.", "Energies are from the valence-band top, and states are counted down to −12 eV. A shell may have gaps between its marks, so its centre is a mean and needn't be a level. Weight in a distant band can pull a mark far out, and the centre too.", "The U lowers the filled states of the shell that it acts on and raises the empty ones, so these figures depend on its size.", "The shares of the highest filled and the lowest empty state are means over any states that are degenerate with them. Those within 0.3 eV can differ, since a flatter band nearby can outweigh that state.", "The rest of the states lies in shells that aren't named, such as most elements' outer s, or in no orbital, as between the atoms. Most metals' empty p shells aren't projected on, so their neighbours' counts and shares take in part of that weight.", "The remaining notes are on the crystal's structure and ground state.", "In our tests on oxides, the gap in r²SCAN with a U missed measured ones by 0.5 eV on average, and was about as often too wide as too narrow.", "r²SCAN+U can choose the wrong magnetic order, or give one to a crystal that really has none."], "caution": "The crystal's structure or ground state is in some doubt; see the notes after the results.", "structure": {"cell": {"a": 5.267, "b": 5.523, "c": 7.22, "alpha": 78.64, "beta": 69.79, "gamma": 62.59}, "sites": [["Mg", "1a", 0, 0, 0], ["V", "1a", 0.1408, 0.5162, 0.8215], ["V", "1a", 0.4001, 0.0612, 0.2261], ["V", "1a", 0.5473, 0.557, 0.0556], ["V", "1a", 0.7141, 0.5426, 0.6037], ["V", "1a", 0.832, 0.0342, 0.4527], ["O", "1a", 0.0336, 0.2451, 0.4356], ["O", "1a", 0.2005, 0.8476, 0.2256], ["O", "1a", 0.3011, 0.2998, 0.0416], ["O", "1a", 0.3668, 0.7194, 0.8391], ["O", "1a", 0.5135, 0.3274, 0.625], ["O", "1a", 0.6008, 0.816, 0.4351], ["O", "1a", 0.6705, 0.2284, 0.2254], ["O", "1a", 0.7626, 0.771, 0.0335], ["O", "1a", 0.9016, 0.3361, 0.8277], ["O", "1a", 0.9427, 0.7607, 0.6206]], "relaxed_in": "r²SCAN+U (U = 1 eV on V)", "starting_structure": "a calculated one from the Materials Project"}, "values": {"filled_shells": {"V 3d": {"electrons_per_atom": 3.0, "centre_eV": -3.54, "lower_mark_eV": -6.5, "upper_mark_eV": -0.4}, "O 2p": {"electrons_per_atom": 5.0, "centre_eV": -4.59, "lower_mark_eV": -6.5, "upper_mark_eV": -2.7}}, "shares_within_0.3_eV_of_the_valence_band_top_percent": {"V 3d": 75, "O 2p": 23, "the rest": 2}, "shares_within_0.3_eV_of_the_conduction_band_bottom_percent": {"V 3d": 78, "O 2p": 19, "the rest": 3}, "shares_of_the_highest_filled_state_percent": {"V 3d": 70, "O 2p": 28, "the rest": 2}, "shares_of_the_lowest_empty_state_percent": {"V 3d": 80, "O 2p": 17, "the rest": 2}, "other_spins_edge_below_the_valence_band_top_eV": 2.22, "other_spins_edge_above_the_conduction_band_bottom_eV": 0.73, "top_and_bottom_have_opposite_spins": false}, "ground_state": {"method": "r²SCAN+U", "program": "our DFT code", "energy_above_hull_meV_per_atom": 68, "magnetic_order": "ferromagnetic"}, "notes_on_the_results": {"notes": ["The remaining notes are on the crystal's structure and ground state.", "The electrons with a U may settle in several states, and this is the lowest that a search found in this cell."]}, "run_times": {"this_property": ["Our DFT code, r²SCAN+U single point with density of states (16 atoms, 210 k-points, 1,248-point k-mesh for the density of states, spin-polarised): 3.6 min on 16 vCPUs (AMD EPYC)."]}}